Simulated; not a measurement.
{"material": "amorphous SiO₂/largely crystalline HfO₂ with an oxide layer of 75% Y and 25% Sr", "family": "dipole layers between amorphous silica and largely crystalline hafnia", "design": {"dopant": "Sr", "codopant": "Y", "share": 75}, "added_cations_1e14_per_cm2": {"Sr": 1.81, "Y": 5.44}, "method": "Learned potentials made this structure. NEP89 quenched the two films, and PET-MAD relaxed them, and then, with every mass set to 25 u, melted the middle of the stack at 5000 K, held it at 3200 K for 4.5 ps, cooled it to 1400 K in 9 ps and then to 100 K, and relaxed it. r²SCAN at 500 eV (PAW, Γ point, dipole correction) then relaxed it for up to 12 steps, towards 0.12 eV/Å. Atoms tagged 0 stayed where the potentials put them, and those tagged 2 moved as one body. The undoped stacks' and crystalline oxides' values were calculated beforehand in the DFT code, with the same PAW files. A threshold shift is the vacuum step of a blank, which is the same stack with a layer of HfO₂, less this stack's.", "check_against_measurements": "This method missed its check: for six elements, differences between mean shifts were 0.32 V off, where 0.25 was allowed and predicting no change gives 0.44. That supports a large change's direction, and not its size. The other quantities are unchecked. Measured with Sr alone, in other stacks: the most negative of five caps of unknown dose (Kirsch et al., Applied Physics Letters, 2008), whose shifts were 0.25 to 0.6 V in size (Sivasubramani et al., VLSI Symposium 2007). Measured with Y alone, in other stacks: −0.14 V for 0.1 nm of its oxide, and −0.22 V for 0.7 nm (Zheng et al., IEEE Transactions on Electron Devices, 2022).", "limits": "There is no silicon channel, gate metal or fixed charge, and the layer was put at the interface by hand. The potentials have no explicit long-range electrostatics. PET-MAD's energies favour large dipoles more than r²SCAN's do, so it probably exaggerates differences between layers. The slab's free faces can set its gap. The melt's height is fixed by an assumed volume for each oxide, which the added thickness mostly repeats.", "note": "This is one small glass. Its step scatters from glass to glass by 0.6 to 1.2 V, depending on the layer, so only the mean of many is a prediction. A state's shares are as the DFT code divides it among the atoms, and another division would give other shares.", "zero_of_the_shifts": "The blank only adds HfO₂ to HfO₂, which should shift nothing, yet its vacuum step lies 0.26 ± 0.05 V from that of the stack with no layer, for an unknown cause. So the zero of these shifts is unsure by about that much, and those from the blank were mostly more negative than the measured ones.", "threshold_shift_of_all_cells_V": {"mean": -0.587, "standard_error": 0.08, "cells": 128, "mean_from_the_stack_with_no_layer": -0.322}, "r2SCAN": {"vacuum_step_hafnia_less_silica_eV": -2.16, "slab_gap_eV": 3.465, "highest_filled_state_shares": {"O": 0.95, "Si": 0.04, "Hf": 0.0, "Y": 0.0, "Sr": 0.01}, "lowest_empty_state_shares": {"O": 0.42, "Si": 0.0, "Hf": 0.57, "Y": 0.01, "Sr": 0.0}, "threshold_shift_V": 1.153, "largest_force_left_eV_per_angstrom": 0.068, "dopants": {"Sr": {"effective_coordination_number": 4.5, "oxygen_bond_angstrom": 2.521, "share_of_its_oxygens_on_Si": 0.78, "share_of_its_oxygens_on_Hf": 0.33}, "Y": {"effective_coordination_number": 5.16, "oxygen_bond_angstrom": 2.246, "share_of_its_oxygens_on_Si": 0.4, "share_of_its_oxygens_on_Hf": 0.6}}, "Si_O_Si_bridges": 42, "oxygens_on_one_Si": 12, "O_O_bonds": 0}, "structure_from_the_learned_potentials": {"cell_angstrom": [10.5, 10.5, 29.0], "elements": "O Si O Si O O O O O O Si O Si O O O O Si O Si O O O Si O O Si O O O O Si Si Si O O Si O Si O O O O O O O Si Si Si O Si O Si Si O Si O O O O Si O Si Si O O O O O O Si O O Hf O O Hf Hf Hf Hf O Hf O O Hf O Hf Hf Hf Hf O Hf O O O Hf O O Hf Hf O O O O O O O O O O O Hf Hf O O O O O Hf O Hf Hf O Hf Hf O O O Hf O O O O O O O Hf O O O O O O O Y O O Y O O O Y O Sr Y O Sr O Y O O O Y", "tags": "0111001110100100101001000110011000001110001100011101000001111011111110112112122221121222211112211221122221221212112122212112111222211211111212111111111111111111111", "positions_angstrom": [[3.092, 1.121, 7.505], [6.677, 8.281, 11.008], [5.341, 5.925, 9.603], [7.797, 1.43, 11.763], [2.183, 6.984, 5.714], [3.866, 6.94, 7.754], [1.681, 1.958, 9.738], [10.302, 8.445, 9.688], [9.898, 8.349, 12.791], [9.058, 6.115, 8.423], [1.149, 9.214, 10.264], [5.565, 9.463, 7.346], [1.804, 0.98, 8.47], [0.337, 6.057, 10.494], [3.583, 2.873, 5.691], [0.832, 9.074, 6.352], [7.356, 8.949, 12.325], [8.568, 6.41, 6.912], [1.941, 9.94, 9.056], [7.041, 9.083, 7.908], [3.903, 4.361, 7.988], [8.912, 0.265, 11.674], [1.005, 6.893, 8.025], [4.42, 4.039, 6.474], [9.868, 6.897, 6.023], [5.65, 4.95, 12.087], [9.403, 10.416, 15.664], [9.535, 0.22, 5.344], [8.294, 2.97, 7.973], [8.766, 10.325, 14.166], [1.071, 10.423, 11.359], [8.001, 0.454, 5.877], [0.483, 0.132, 6.079], [3.167, 1.306, 5.9], [6.786, 10.088, 5.139], [8.024, 4.979, 6.29], [1.836, 6.373, 11.081], [7.311, 6.758, 11.044], [9.937, 3.418, 11.965], [7.524, 7.674, 7.154], [7.779, 2.079, 5.698], [0.487, 0.898, 7.526], [7.043, 8.922, 9.526], [5.019, 3.668, 14.329], [7.997, 10.326, 7.406], [5.934, 3.531, 6.68], [3.774, 6.914, 6.11], [8.222, 3.177, 9.582], [1.703, 1.436, 11.298], [2.072, 8.042, 10.969], [7.532, 3.424, 6.622], [7.247, 4.361, 10.007], [3.947, 5.738, 8.861], [5.308, 9.598, 5.749], [4.627, 8.132, 5.398], [0.841, 7.464, 6.501], [4.285, 0.281, 5.332], [7.55, 1.845, 10.218], [6.522, 1.309, 12.713], [5.103, 8.26, 11.284], [8.852, 9.518, 12.732], [4.343, 5.45, 5.646], [10.335, 6.863, 9.175], [6.377, 5.475, 10.738], [9.649, 3.489, 10.352], [2.263, 6.101, 12.587], [3.132, 1.576, 11.959], [2.811, 5.686, 9.986], [10.26, 4.537, 13.068], [1.712, 0.873, 5.267], [5.679, 5.095, 13.739], [8.589, 2.684, 12.527], [3.686, 3.122, 21.854], [6.255, 8.464, 18.396], [0.139, 6.181, 16.437], [8.887, 8.368, 23.809], [0.626, 7.933, 17.121], [10.184, 3.117, 23.437], [2.272, 8.37, 22.336], [4.936, 3.118, 23.439], [6.407, 10.118, 22.047], [4.166, 3.202, 16.323], [2.597, 0.125, 17.869], [8.936, 6.617, 21.851], [9.082, 9.956, 19.626], [8.886, 1.37, 23.809], [10.184, 6.617, 23.437], [10.185, 10.117, 23.438], [7.521, 1.368, 22.333], [0.994, 4.638, 17.586], [4.7, 8.019, 19.542], [3.581, 3.256, 19.705], [0.243, 2.854, 18.719], [8.936, 10.116, 21.852], [3.638, 8.371, 23.812], [6.311, 4.738, 18.473], [2.316, 8.42, 20.21], [3.637, 4.874, 23.813], [2.271, 4.871, 22.337], [3.279, 6.612, 19.776], [5.214, 8.309, 16.717], [0.828, 4.868, 23.859], [3.637, 1.371, 23.812], [8.887, 4.869, 23.81], [1.159, 6.62, 22.048], [2.34, 8.323, 16.13], [8.937, 3.118, 21.851], [6.08, 8.367, 23.857], [0.428, 3.315, 16.177], [6.409, 3.117, 22.048], [2.625, 3.14, 17.872], [4.935, 10.117, 23.438], [1.062, 1.462, 17.414], [5.205, 10.354, 18.664], [6.08, 1.367, 23.86], [7.706, 4.824, 20.226], [1.158, 3.118, 22.05], [1.158, 10.12, 22.049], [7.522, 4.868, 22.334], [8.129, 1.38, 20.008], [2.271, 1.369, 22.338], [8.81, 6.632, 19.695], [2.286, 6.379, 18.031], [7.521, 8.368, 22.334], [3.48, 10.047, 19.63], [2.304, 4.782, 20.228], [2.825, 1.403, 20.223], [3.686, 10.119, 21.854], [4.935, 6.617, 23.437], [6.407, 6.617, 22.047], [3.687, 6.621, 21.853], [4.759, 5.104, 19.688], [7.71, 8.354, 20.258], [0.829, 8.368, 23.861], [5.235, 4.973, 16.817], [0.754, 2.444, 12.194], [9.048, 3.254, 19.629], [5.162, 2.87, 18.457], [10.026, 5.179, 19.028], [0.829, 1.367, 23.861], [0.018, 0.241, 18.604], [6.08, 4.867, 23.859], [7.256, 6.601, 18.318], [7.74, 9.8, 18.189], [1.528, 3.625, 14.33], [2.912, 2.038, 15.177], [7.778, 3.356, 18.056], [6.789, 1.28, 17.858], [9.64, 8.857, 16.163], [8.402, 1.002, 16.354], [4.748, 6.414, 14.115], [3.728, 7.982, 12.801], [0.401, 0.562, 15.776], [9.232, 6.528, 14.107], [3.805, 6.595, 16.138], [5.376, 1.504, 16.047], [7.622, 2.734, 14.766], [4.017, 9.794, 14.012], [3.889, 10.027, 16.151], [2.686, 4.723, 15.794], [7.193, 5.158, 14.272], [10.061, 8.062, 18.984], [4.52, 1.381, 13.504]]}, "structure_after_r2SCAN": {"cell_angstrom": [10.5, 10.5, 29.0], "elements": "O Si O Si O O O O O O Si O Si O O O O Si O Si O O O Si O O Si O O O O Si Si Si O O Si O Si O O O O O O O Si Si Si O Si O Si Si O Si O O O O Si O Si Si O O O O O O Si O O Hf O O Hf Hf Hf Hf O Hf O O Hf O Hf Hf Hf Hf O Hf O O O Hf O O Hf Hf O O O O O O O O O O O Hf Hf O O O O O Hf O Hf Hf O Hf Hf O O O Hf O O O O O O O Hf O O O O O O O Y O O Y O O O Y O Sr Y O Sr O Y O O O Y", "tags": "0111001110100100101001000110011000001110001100011101000001111011111110112112122221121222211112211221122221221212112122212112111222211211111212111111111111111111111", "positions_angstrom": [[3.092, 1.121, 7.505], [6.684, 8.23, 10.973], [5.369, 5.937, 9.54], [7.783, 1.332, 11.66], [2.183, 6.984, 5.714], [3.866, 6.94, 7.754], [1.664, 1.955, 9.73], [10.299, 8.436, 9.682], [9.957, 8.324, 12.663], [9.058, 6.115, 8.423], [1.15, 9.194, 10.255], [5.565, 9.463, 7.346], [1.804, 0.98, 8.47], [0.322, 6.022, 10.462], [3.583, 2.873, 5.691], [0.832, 9.074, 6.352], [7.378, 8.867, 12.295], [8.568, 6.41, 6.912], [1.943, 9.938, 9.058], [7.041, 9.083, 7.908], [3.903, 4.361, 7.988], [8.896, 0.171, 11.486], [1.005, 6.893, 8.025], [4.42, 4.039, 6.474], [9.868, 6.897, 6.023], [5.593, 4.875, 11.977], [9.379, 10.35, 15.482], [9.535, 0.22, 5.344], [8.294, 2.97, 7.973], [8.774, 10.324, 13.984], [1.114, 10.392, 11.371], [8.001, 0.454, 5.877], [0.483, 0.132, 6.079], [3.167, 1.306, 5.9], [6.786, 10.088, 5.139], [8.024, 4.979, 6.29], [1.807, 6.326, 11.063], [7.308, 6.704, 11.039], [9.893, 3.351, 11.894], [7.524, 7.674, 7.154], [7.779, 2.079, 5.698], [0.487, 0.898, 7.526], [7.068, 8.9, 9.52], [4.924, 3.626, 14.194], [7.997, 10.326, 7.406], [5.934, 3.531, 6.68], [3.774, 6.914, 6.11], [8.199, 3.136, 9.559], [1.697, 1.417, 11.275], [2.063, 7.994, 10.935], [7.532, 3.424, 6.622], [7.251, 4.332, 9.979], [3.947, 5.738, 8.861], [5.308, 9.598, 5.749], [4.627, 8.132, 5.398], [0.841, 7.464, 6.501], [4.285, 0.281, 5.332], [7.499, 1.804, 10.146], [6.523, 1.201, 12.619], [5.109, 8.226, 11.221], [8.884, 9.465, 12.591], [4.343, 5.45, 5.646], [10.329, 6.859, 9.161], [6.368, 5.44, 10.679], [9.639, 3.433, 10.293], [2.193, 6.025, 12.574], [3.107, 1.664, 11.933], [2.832, 5.664, 10.003], [10.184, 4.487, 12.982], [1.712, 0.873, 5.267], [5.617, 5.034, 13.614], [8.576, 2.571, 12.444], [3.561, 3.032, 21.595], [6.14, 8.379, 18.141], [0.03, 6.116, 16.205], [8.762, 8.278, 23.549], [0.555, 7.849, 16.901], [10.058, 3.027, 23.177], [2.147, 8.28, 22.076], [4.81, 3.028, 23.179], [6.282, 10.028, 21.787], [4.09, 3.127, 16.148], [2.471, 0.016, 17.665], [8.811, 6.527, 21.591], [8.969, 9.867, 19.364], [8.761, 1.28, 23.549], [10.058, 6.527, 23.177], [10.06, 10.027, 23.178], [7.395, 1.278, 22.074], [0.876, 4.563, 17.336], [4.575, 7.923, 19.279], [3.468, 3.173, 19.464], [0.124, 2.797, 18.473], [8.81, 10.026, 21.592], [3.512, 8.28, 23.552], [6.2, 4.662, 18.245], [2.196, 8.332, 19.963], [3.512, 4.784, 23.553], [2.146, 4.781, 22.078], [3.161, 6.525, 19.526], [5.108, 8.235, 16.475], [0.702, 4.778, 23.599], [3.512, 1.281, 23.552], [8.762, 4.779, 23.55], [1.033, 6.53, 21.788], [2.251, 8.247, 15.881], [8.812, 3.028, 21.591], [5.955, 8.277, 23.597], [0.342, 3.233, 15.934], [6.284, 3.027, 21.788], [2.514, 3.057, 17.664], [4.81, 10.027, 23.178], [0.977, 1.403, 17.194], [5.091, 10.267, 18.412], [5.954, 1.277, 23.6], [7.579, 4.739, 19.974], [1.033, 3.028, 21.79], [1.033, 10.03, 21.789], [7.396, 4.778, 22.074], [7.99, 1.298, 19.752], [2.145, 1.279, 22.078], [8.688, 6.554, 19.431], [2.14, 6.334, 17.804], [7.395, 8.278, 22.074], [3.37, 9.952, 19.386], [2.181, 4.695, 19.974], [2.711, 1.313, 19.978], [3.561, 10.029, 21.594], [4.809, 6.527, 23.177], [6.282, 6.527, 21.787], [3.562, 6.531, 21.593], [4.637, 5.021, 19.452], [7.573, 8.265, 20.006], [0.704, 8.278, 23.601], [5.122, 4.929, 16.62], [0.704, 2.39, 12.153], [8.922, 3.175, 19.356], [5.059, 2.787, 18.231], [9.878, 5.099, 18.764], [0.704, 1.277, 23.601], [-0.097, 0.193, 18.391], [5.954, 4.777, 23.599], [7.141, 6.518, 18.062], [7.63, 9.702, 17.931], [1.524, 3.6, 14.11], [2.839, 1.953, 15.053], [7.663, 3.281, 17.781], [6.695, 1.188, 17.623], [9.563, 8.783, 15.963], [8.407, 0.941, 16.205], [4.702, 6.36, 13.967], [3.698, 7.965, 12.694], [0.392, 0.449, 15.575], [9.141, 6.506, 13.934], [3.694, 6.529, 15.928], [5.332, 1.445, 15.828], [7.677, 2.73, 14.677], [3.981, 9.769, 13.842], [3.777, 9.962, 15.952], [2.592, 4.654, 15.65], [7.128, 5.091, 14.154], [9.942, 7.988, 18.751], [4.548, 1.341, 13.398]]}, "run_times": ["melt and quench of 2 cells with the learned potential PET-MAD, 64 runs (163 atoms): 2,223 to 6,086 s each on 4 vCPUs (AMD EPYC, Intel Xeon).", "r²SCAN relaxation, 128 runs (163 atoms): 107 to 1,267 s each on 16 vCPUs (AMD EPYC, Intel Xeon).", "HSE06 single point, 4 runs (163 atoms): 440 to 743 s each on 16 vCPUs (AMD EPYC)."]}